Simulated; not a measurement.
{"formula": "BaFeF6", "space_group": "R-3m", "property": "optical response and colour of a metal", "method": {"name": "r²SCAN+U (U = 2.5 eV on Fe)", "program": "dft", "known_error": "In our tests on 21 metals, its reflectance near 633 nm missed the measured one by 4 percentage points in the median, but by 19 to 28 in copper, TiN and AuAl₂, and in an earlier test by 38 in VN."}, "notes": ["The spectrum is that of independent particles, without local fields or spin–orbit coupling. The free electrons' damping isn't calculated, but taken as 0.1 eV. The transitions between bands are smeared by 0.1 eV, and their lifetimes, which would smooth peaks and dips, are left out.", "A reflectance is a flat surface's at normal incidence, and the colour is that of its mirror reflection in daylight. They and ε are means over polarisations. The film is free-standing and has that mean ε, and the sunlight is AM1.5G. The sphere is far smaller than the wavelength, and a value for a range is a mean over photon energy. The dip is the lowest clear local minimum from 390 to 750 nm, and its place is only rough.", "These are the figures of the magnetic order that is given, and can change much with that order. The plasma energy and colour can be far off if the moments are false.", "The lowest plasmon is taken as the first energy at which ε₁ rises through zero with an ε₂ under 2, or under 5 if that zero is sharp. The strongest peak of energy loss can lie far higher.", "The remaining notes are on the crystal's structure and ground state.", "r²SCAN+U can choose the wrong magnetic order, or give one to a crystal that really has none."], "caution": "The crystal's structure or ground state is in some doubt; see the notes after the results.", "structure": {"cell": {"a": 7.398, "c": 7.068}, "sites": [["Ba", "3a", 0, 0, 0], ["Fe", "3b", 0, 0, 0.5], ["F", "18h", 0.1151, 0.8849, 0.6582]], "relaxed_in": "r²SCAN+U (U = 2.5 eV on Fe)", "starting_structure": "a calculated one, made by putting other elements into a structure from the Materials Project or the Crystallography Open Database and relaxing it with the learned potential PET-OMat"}, "values": {"unscreened_plasma_energy_of_free_electrons_eV": 1.39, "least_unscreened_plasma_energy_over_polarisations_eV": 1.21, "polarisation_of_plasmon_and_onset": "along c", "lowest_plasmon_eV": 1.06, "interband_onset_eV": null, "width_of_clear_window_above_plasmon_eV": 0.72, "reflectance_percent": {"450 nm": 7, "550 nm": 9, "633 nm": 9, "650 nm": 9}, "permittivity_at_633_nm": {"ε1": 3.1, "ε2": 0.87}, "dip_in_reflectance": {"wavelength_nm": 420, "reflectance_percent": 4}, "interband_ε2": {"0.5 eV": 0.09, "0.75 eV": 0.0, "1 eV": 0.0, "1.25 eV": 0.0, "1.5 eV": 0.11, "2 eV": 0.93, "3 eV": 0.26, "5 eV": 2.2}, "colour_CIELAB": {"L*": 35, "a*": 0, "b*": 9, "C*": 9}, "sunlight_absorbed_by_an_opaque_piece_percent": 86, "daylight_through_a_10_nm_film_percent": 86, "width_of_hyperbolic_range_eV": 0.19, "absorption_of_a_small_sphere_in_water_um2_per_um3": {"400 to 700 nm": 6.3, "700 to 1350 nm": 1.2}, "mean_interband_ε2_from_800_to_2500_nm": 0.02}, "ground_state": {"method": "r²SCAN+U", "program": "dft", "energy_above_hull_meV_per_atom": 15, "magnetic_order": "ferromagnetic", "kind_of_order_is_decided_in_this_method": false}, "notes_on_the_results": {"notes": ["The free electrons' plasma energy is 1.39 eV (1.2 across c and 1.7 along c). The plasmon is given for light polarised along c, where the crystal conducts best. With the transitions between bands, the lowest plasmon lies at 1.06 eV, where that polarisation's ε₁ rises through zero and ε₂, with the free electrons' part, is 0.24. By axis, the lowest plasmons are: 0.80 eV across c and 1.06 eV along c.", "Up to 8 eV, the mean ε₂ of the transitions between bands has 5 peaks, of which the lowest in energy and the most prominent are 1.4 at 2.2 eV, 3.9 at 4.0 eV, 2.5 at 4.9 eV and 2.0 at 7.2 eV. For light polarised along c, the ε₂ of the transitions between bands is already over 1 at 0.3 eV, the lowest energy that is looked at, so no onset is given. But it falls under 1 higher up. Counting only energies below 5 eV, it stays there longest from 0.43 eV, and that stretch ends at 1.78 eV. It stays under 1 from the plasmon up to 1.78 eV, which is a clear window of 0.72 eV.", "Between 0.5 and 5 eV, a small sphere of it in water absorbs with its most prominent peak at 0.57 eV, where its cross-section for each volume is 51 μm² per μm³ and ε is −3.4 + 0.77i for the polarisation that absorbs most. The sphere's plasmon needs ε₁ near −3.5 and a small ε₂.", "From 0.83 eV to 1.02 eV the crystal is hyperbolic: ε₁ is negative for one polarisation and positive for another, and in both larger in size than ε₂. The loss matters least at 0.90 eV, where ε is 0.75 + 0.20i across c and −1.4 + 0.39i along c. Its lower end is set by the positive ε₁, and just beyond it ε is 0.19 + 0.26i across c. Its upper end is set by the negative ε₁, and just beyond it ε is −0.20 + 0.26i along c.", "The remaining notes are on the crystal's structure and ground state.", "The crystal lies 15 meV per atom above another structure of this formula, one built by analogy with a form of BaNiF₆, in space group C2/m, which starts out like this one and relaxes to a lower minimum.", "The Fe ions lie on a symmetry axis and, by a rough count from the net moment, may have their d level partly filled. Uniform strains that split it led to no clearly lower state, but no run started from a Jahn–Teller distortion that alternates from ion to ion. So r²SCAN+U could have missed a gap that needs such a distortion, or an order of the orbitals or charges.", "The crystal comes out as a metal with its U, which suits insulators: a U favours moments, and an order of charges or orbitals that would open a gap can be missed."]}, "run_times": {"this_property": ["r²SCAN+U single point with independent-particle optics (8 atoms, 10×10×10 k-mesh, 46 empty bands, spin-polarised): 4.5 min on 16 vCPUs (AMD EPYC)."]}}